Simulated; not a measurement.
{"formula": "CdTe", "space_group": "F-43m", "property": "point defect", "of": {"defect": "Co on Cd's site"}, "method": {"name": "DD-RSH-CAM supercell at one k-point, with the atoms relaxed from where r²SCAN+rVV10 left them after a search in PBEsol, and corrected for its size, with r²SCAN+rVV10's changes of energy in a larger supercell of 128 atoms", "program": "VASP 6.6.1, with our DFT code for the band gap and the permittivities, and pydefect 0.10.1 for the correction", "known_error": "Only four levels of V to Ni in semiconductors were checked, which were 0.5 eV from measured ones on average and up to 1.2; those tests had no larger supercell and no relaxation in the hybrid. This method failed a later check on 3d metals on a host atom's site, though it would have passed without the cases in Ge. It missed 4 of 13 measured levels, and we allowed at most a fifth. With each missed one put at a band edge, it was off by 27% of the gap on average, and a guess of mid-gap by 28%. That leaves out 32 more, which it hadn't settled or hadn't been run for. Of the 8 in hosts other than Ge it missed 1, and was off by 19%, against that guess's 23%."}, "notes": ["Charges from +3 to −3 were calculated, in a supercell of 54 atoms whose images lie 13.8 Å apart. There, at one mean-value k-point, away from Γ, VASP relaxed 37 defect structures with PBEsol, and then, with r²SCAN+rVV10, the best at each charge that the defect held. A relaxation stops, often at its first step in the second functional, once it is predicted to gain under 4 meV more in the first or 8 meV in the second, and that gain is counted. One that runs out of steps may have up to 50 meV left. The size correction (after Kumagai and Oba) uses a static permittivity of 10.5.", "Where Co has a partly filled d or f shell, its levels are less sure, since its starting structures and spins come from semilocal functionals, and a hybrid too can misplace such a shell.", "Only the nearest neighbours are listed, so longer bonds may be left out.", "The remaining notes are on the crystal's structure and ground state.", "Without spin–orbit coupling, a narrow gap in r²SCAN+rVV10 of a compound of Sb, Te, Hg or Tl can be too wide as well as too narrow.", "With spin–orbit coupling a gap in r²SCAN+rVV10 is usually too narrow, so it needn't be nearer the real one than the gap without."], "structure": {"cell": {"a": 6.52}, "sites": [["Cd", "4a", 0, 0, 0], ["Te", "4c", 0.25, 0.25, 0.25]], "relaxed_in": "r²SCAN+rVV10", "starting_structure": "a measured one from the Crystallography Open Database"}, "values": {"host_band_gap_eV": 1.97, "stable_charges": [0], "transition_levels": []}, "ground_state": {"method": "r²SCAN+rVV10", "program": "our DFT code", "energy_above_hull_meV_per_atom": 0, "magnetic_order": "none"}, "notes_on_the_results": {"notes": ["VASP then relaxed the perfect cell and six of the defect's structures in DD-RSH-CAM, on the same lattice but without dispersion forces. The perfect cell's atoms hardly moved. The valence-band top is the perfect cell's highest level, moved by r²SCAN's step from its k-point to the true top, and the gap of 2.0 eV is DD-RSH-CAM's by our DFT code. These values leave out spin–orbit coupling, which narrows the ground state's gap by 0.26 eV. DD-RSH-CAM's share of exact exchange falls from 100% at short range to 13% at long range, which is the inverse of the crystal's electronic permittivity, and is half way between at 0.4 Å.", "With r²SCAN+rVV10, VASP also relaxed the states that are stable or nearly so in a larger supercell, of 128 atoms whose images lie 18.4 Å apart, and corrected them likewise. That changed their energies by −0.03 eV at 0 and +0.01 eV at −1. DD-RSH-CAM wasn't run in that cell, and its energies at those charges are given the same changes.", "The defect is neutral at every Fermi level, with no level found in the gap. No positive state was found to be stable in the gap. No negative state was found to be stable in the gap.", "Counting from the valence-band top, the study from r²SCAN+rVV10's energies, in HSE06's gap of 1.6 eV, has (0/−1) at 1.43 eV. That puts (0/−1) 0.14 eV below HSE06's conduction-band bottom.", "At a charge of 0, with three unpaired electrons and 99% of the atoms' spin on one Co, it has 4 Te at 2.72 Å, where Cd had 4 Te at 2.82 Å.", "In DD-RSH-CAM some of the charge is in a band at a charge of +3, −2 and −3, so those are left out.", "The defect's own relaxation in DD-RSH-CAM gained 0.11 eV at 0 and 0.06 eV at −1.", "The functionals r²SCAN+rVV10, HSE06 and DD-RSH-CAM disagree on whether this defect can turn negative (an acceptor level): in r²SCAN+rVV10 it is stable at a charge of 0 and −1; in HSE06 and DD-RSH-CAM at 0. A level counts here however deep it is, and needn't dope the crystal. Further charges may be stable in HSE06. No level has a value in two of them. These results aren't independent: each hybrid starts from r²SCAN+rVV10's structures and spins and tries no other charge, and r²SCAN+rVV10 takes HSE06's band edges."]}, "run_times": {"this_property": ["Our DFT code, r²SCAN DFPT permittivity and Born charges with their ground state (2 atoms, 7×7×7 k-mesh, 10×10×10 k-mesh for the density and further k-points of its own for the field's response): 17 s on 4 vCPUs (AMD EPYC).", "Our DFT code, RPA@r²SCAN dielectric matrix at one q-point with its ground state (2 atoms, 2×2×2 k-mesh, 622 empty bands, 150 eV screening cutoff): 3 s on 4 vCPUs (AMD EPYC).", "Our DFT code, DD-RSH-CAM single point (2 atoms, 6×6×6 k-mesh): 12 s on 16 vCPUs (AMD EPYC).", "Our DFT code, r²SCAN single point, 2 runs (2 atoms): 2 s (5×5×5 k-mesh) and 3 s (8×8×8 k-mesh) on 4 vCPUs (Intel Xeon 6975P-C).", "Our DFT code, r²SCAN single point with band energies, 3 runs (2 atoms): from 3 s (7×7×7 k-mesh, bands at 4 k-points) to 5 s (5×5×5 k-mesh, bands at 2 k-points) on 4 vCPUs, summing to 12 s.", "Our DFT code, HSE06 single point (2 atoms, 6×6×6 k-mesh): 4 s on 16 vCPUs (AMD EPYC).", "Our DFT code, r²SCAN DFPT Γ-point phonons, permittivity and Born charges with their ground state (2 atoms, 7×7×7 k-mesh, 10×10×10 k-mesh for the density and further k-points of its own for the field's response): 36 s on 4 vCPUs (AMD EPYC).", "pydefect, finite-size charge corrections, 48 runs: 2 to 3 s each on 4 vCPUs, summing to 1.8 min.", "Its runs, timed or not, include those on the perfect crystal, and the semilocal search for the defect's structures."]}}